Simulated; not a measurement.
{"formula": "Rb3CrPu2Te6", "space_group": "C2/m", "property": "relaxed structure and formation energy", "method": {"name": "r²SCAN+rVV10", "program": "dft", "known_error": "On compounds of Pa to Cm in our tests, with or without rVV10, it missed over 50 measured formation enthalpies by 0.07 to 0.08 eV per atom and 147 volumes by 2.2% on average."}, "notes": ["A learned potential took the relaxation's first steps, and DFT finished it. No distortion of lower symmetry was looked for, except any that an order of spins or orbitals brings, so the crystal may be unstable against one.", "The values with spin–orbit coupling rest on a further run, with no atom moved and the spins started along c. All the others leave it out. With Pa to Cm we haven't tested the coupling's effect on the formation energy against measurement, and it can differ much between functionals and between programs.", "The hull is built from a list of measured and predicted phases of these elements, in the same method. Most of those were relaxed by a learned potential and then loosely by DFT, which in a few left the potential's cell as it was.", "In our tests the cohesive energies of 22 transition metals missed by 0.4 eV per atom on average, and a compound carries its elements' errors in proportion.", "In our tests the cohesive energies of Th to Cm missed by up to 1 eV per atom.", "The density takes Pu's mass number as 244.", "A label such as Rb1 counts that element's sites, in the structure's order.", "Our list of phases has no other structure of this formula, so none was compared.", "A partly filled 5f shell has several states in r²SCAN, and a calculation can end in one that is up to 0.1 eV per atom above the lowest, with another gap and another ranking of the magnetic orders.", "The moments on plutonium are the spins alone, without the orbital moment, which opposes the spin and is usually as large or larger. The real moments on plutonium, and their order, may be quite different, or they may vanish. With five 5f electrons plutonium's real moment is about 1 μB at most, and with six it is zero, so a larger spin here doesn't mean a larger real moment.", "Plutonium has no stable isotope, so this crystal is radioactive.", "Its gap is called direct or indirect in the zone of the magnetic cell, which is 4 times as large as the crystal's primitive cell and folds its bands.", "Its band edges weren't searched for again with spin–orbit coupling, so its gap with that may be too wide. Its two gaps alone don't show whether spin–orbit coupling has inverted the bands.", "With moments on an open 5f shell, the gap in r²SCAN+rVV10 was typically one to two thirds of HSE06's in our tests, both without spin–orbit coupling, which may narrow them.", "With spin–orbit coupling a gap in r²SCAN+rVV10 is usually too narrow, unless the bands are inverted, so it needn't be nearer the real one than the gap without.", "r²SCAN+rVV10 can choose the wrong magnetic order, or give one to a crystal that really has none."], "caution": "Some of these results are doubtful; see the notes after them.", "structure": {"cell": {"a": 7.735, "b": 13.403, "c": 8.732, "beta": 107.23}, "sites": [["Rb", "2a", 0, 0, 0], ["Rb", "4g", 0, 0.3241, 0], ["Cr", "2d", 0, 0.5, 0.5], ["Pu", "4h", 0, 0.1654, 0.5], ["Te", "4i", 0.2608, 0, 0.6971], ["Te", "8j", 0.2169, 0.3471, 0.6923]], "relaxed_in": "r²SCAN+rVV10", "before_relaxation": {"source": "a calculated one from the Alexandria database", "space_group": "C2/m", "cell": {"a": 7.736, "b": 13.414, "c": 8.858, "beta": 107.06}, "sites": [["Rb", "2a", 0, 0, 0], ["Rb", "4g", 0, 0.3272, 0], ["Cr", "2d", 0, 0.5, 0.5], ["Pu", "4h", 0, 0.1659, 0.5], ["Te", "4i", 0.255, 0, 0.6919], ["Te", "8j", 0.2178, 0.3451, 0.6893]]}}, "values": {"formation_energy_eV_per_atom": -1.195, "energy_above_hull_meV_per_atom": 38, "cohesive_energy_eV_per_atom": 3.58, "band_gap_eV": 0.62, "gap_is_direct": false, "least_direct_gap_eV": 0.73, "density_g_per_cm3": 6.0, "volume_Å3_per_atom": 36.02, "magnetic_order": "antiferromagnetic", "kind_of_order_is_decided_in_this_method": true, "net_moment_μB_per_formula_unit": 0.0, "formation_energy_with_spin_orbit_eV_per_atom": -1.176, "band_gap_with_spin_orbit_eV": 0.32, "dimensions_of_bonding": 3, "is_polar": false, "nearest_neighbours_Å": {"Cr–Te": 2.86, "Pu–Te": 3.13, "Rb–Te": 3.57}, "neighbours": {"Rb1": "6 Te (4 at 3.57 and 2 at 3.77 Å)", "Rb2": "6 Te (2 at 3.58, 2 at 3.62 and 2 at 3.71 Å)", "Cr": "6 Te (4 at 2.86 and 2 at 2.88 Å) [CrTe₆ octahedron]", "Pu": "6 Te (2 at 3.13, 2 at 3.14 and 2 at 3.15 Å) [PuTe₆ octahedron, angles 79 to 96°]", "Te1": "1 Cr at 2.88 Å, 2 Pu at 3.14 Å and 3 Rb (2 at 3.62 and 1 at 3.77 Å)", "Te2": "1 Cr at 2.86 Å, 2 Pu at 3.13 and 3.15 Å and 3 Rb (1 at 3.57, 1 at 3.58 and 1 at 3.71 Å)"}, "lowest_mixture_of_other_formulas": [{"formula": "RbPuTe2", "space_group": "R-3m", "share_of_atoms": 0.667, "formation_energy_eV_per_atom": -1.453, "structure_is_by_analogy": true}, {"formula": "RbCrTe2", "space_group": "R3m", "share_of_atoms": 0.333, "formation_energy_eV_per_atom": -0.793, "structure_is_by_analogy": true}], "energy_above_that_mixture_meV_per_atom": 38}, "notes_on_the_results": {"notes": ["Through its 6 Te, Cr shares edges with 6 Pu. Through its 6 Te, Pu shares edges with 3 Cr and 3 Pu. That count leaves out Rb.", "The formation energy is relative to bcc Rb, antiferromagnetic bcc Cr, distorted δ-Pu (not its usual form, antiferromagnetic in r²SCAN+rVV10, unlike the real metal) and trigonal Te.", "In its magnetic order, a distortion shifts atoms by up to 0.02 Å, which is averaged out in the structure that is given."]}, "run_times": {"relaxation_and_ground_state": ["The learned potential PET-OMat, first guess at the structure, which DFT may not use (12 atoms): 7 s on 4 vCPUs (AMD EPYC).", "r²SCAN+rVV10 single point, 5 runs (12 atoms, spin-polarised): from 2.5 min to 7.8 min (both of those: 30 k-points, light settings) on 4 vCPUs (Intel Xeon), summing to 21 min.", "r²SCAN+rVV10 single point, 13 runs (spin-polarised): from 38 s (12 atoms, 36 k-points, light settings) to 21 min (48 atoms, 12 k-points, light settings) on 16 vCPUs (Intel Xeon), summing to 54 min.", "r²SCAN+rVV10 relaxation, 8 runs (spin-polarised): from 3.0 min (12 atoms, 100 k-points, 2 steps) to 33 min (48 atoms, 16 k-points, 7 steps) on 16 vCPUs, summing to 1.7 h.", "r²SCAN+rVV10 relaxation, 2 runs (24 atoms, spin-polarised): 8.0 min (54 k-points, 2 steps) and 20 min (30 k-points, 8 steps) on 32 vCPUs (Intel Xeon).", "r²SCAN+rVV10 single point, with its SCF unconverged (24 atoms, 18 k-points, spin-polarised, light settings): 5.7 min on 16 vCPUs (Intel Xeon).", "r²SCAN+rVV10 single point with band energies, 3 runs (48 atoms, spin-polarised): from 12 min (12 k-points, bands at 13 k-points) to 28 min (30 k-points, bands at 45 k-points) on 16 vCPUs (Intel Xeon), summing to 59 min.", "r²SCAN+rVV10+SOC single point with band energies (48 atoms, 12 k-points, bands at 13 k-points): 4.8 h on 16 vCPUs (Intel Xeon).", "Together these used 151 vCPU-hours."]}}